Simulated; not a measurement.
{"formula": "Ca2SiS4", "space_group": "Pnma", "property": "point defect", "of": {"defect": "V on Ca's site", "site_is_one_of": [["Ca", "4a", 0, 0, 0], ["Ca", "4c", 0.227, 0.25, 0.4828]]}, "method": {"name": "HSE06 supercell at one k-point, with the atoms held where r²SCAN left them after a search in PBEsol, and corrected for its size", "program": "VASP 6.6.1, with our DFT code for the band gap and the permittivities, and pydefect 0.10.1 for the correction", "known_error": "Twelve levels of V to Ni in five semiconductors, none an oxide or halide, lay 0.2 eV too near the valence band on average and up to 0.75."}, "notes": ["Charges from +3 to −1 were calculated, in a supercell of 56 atoms whose images lie 10.3 Å apart. There, at one mean-value k-point, away from Γ, VASP relaxed 29 defect structures with PBEsol, and then, with r²SCAN, the best at each charge that the defect held. A relaxation stops, often at its first step in the second functional, once it is predicted to gain under 4 meV more in the first or 8 meV in the second, and that gain is counted. One that runs out of steps may have up to 50 meV left. The size correction (after Kumagai and Oba) uses a static permittivity of 7.5 to 8.0 by axis.", "VASP then ran HSE06 on five of the defect's structures and on the perfect cell, with the atoms held. Those are the states that were stable in r²SCAN or might become so, with any other spin that lay lowest in PBEsol but that neither of the two could hold, and the hybrid hasn't tested any other charge. The valence-band top is the perfect cell's highest level, moved by r²SCAN's step from its k-point to the true top, and the gap of 4.3 eV is HSE06's by our DFT code.", "Only the nearest neighbours are listed, so longer bonds may be left out.", "The remaining notes are on the crystal's structure and ground state.", "The gap in r²SCAN is typically 20 to 30% too narrow, by our tests."], "caution": "Some of these results are doubtful; see the notes after them.", "structure": {"cell": {"a": 13.585, "b": 8.19, "c": 6.218}, "sites": [["Ca", "4a", 0, 0, 0], ["Ca", "4c", 0.227, 0.25, 0.4828], ["Si", "4c", 0.4067, 0.25, 0.9055], ["S", "4c", 0.0532, 0.25, 0.7223], ["S", "4c", 0.4074, 0.25, 0.2455], ["S", "8d", 0.167, 0.5438, 0.2688]], "relaxed_in": "r²SCAN", "starting_structure": "a calculated one from the Materials Project"}, "values": {"host_band_gap_eV": 4.25, "stable_charges": [1, 0], "transition_levels": [{"charges": "+1/0", "above_valence_band_eV": 1.15, "below_conduction_band_eV": 3.1}]}, "ground_state": {"method": "r²SCAN", "program": "our DFT code", "energy_above_hull_meV_per_atom": 0, "magnetic_order": "none"}, "notes_on_the_results": {"notes": ["As the Fermi level rises through the gap, the defect's charge goes from +1 to 0. (+1/0) lies 1.15 eV above the valence-band top and 3.10 eV below the conduction-band bottom. No negative state was found to be stable in the gap (though the crossing (0/−1) lies only 0.12 eV inside the conduction band).", "Counting from the valence-band top, the study from r²SCAN's energies, in the same gap, has (+2/+1) at 0.28 eV; (+1/0) at 1.33 eV; (0/−1) at 4.13 eV.", "At a charge of +1, with two unpaired electrons and 93% of the atoms' spin on one V, it has 6 S at 2.49 to 2.72 Å, where Ca had 6 S at 2.79 to 2.87 Å. At a charge of 0, with three unpaired electrons and 96% of the atoms' spin on one V, it has 6 S at 2.60 to 2.77 Å, where Ca had 6 S at 2.79 to 2.87 Å.", "It didn't settle on every site, so a lower one may have been missed. Where V has a partly filled d or f shell, its levels are less sure, since its structures and spins come from semilocal functionals, and a hybrid too can misplace such a shell.", "HSE06 often makes so wide a gap too narrow, by a few tenths of an eV or, in the widest, by over 2 eV, so levels may lie further from one edge or both than is given, and one just inside the true gap may be missed.", "The remaining notes are on the crystal's structure and ground state.", "Learned potentials relaxed some other structures of this formula and put them higher, and DFT didn't calculate them, so one may still be lower."]}, "run_times": {"this_property": ["Our DFT code, r²SCAN single point (28 atoms, 18 k-points): 15 s on 4 vCPUs (Intel Xeon 6975P-C).", "Our DFT code, HSE06 single point with band energies (28 atoms, 8 k-points, bands at 1 k-point): 2.2 min on 16 vCPUs (AMD EPYC).", "Our DFT code, r²SCAN single point with band energies (28 atoms, 32 k-points, bands at 4 k-points): 11 s on 16 vCPUs (AMD EPYC).", "Our DFT code, r²SCAN DFPT Γ-point phonons, permittivity and Born charges with their ground state (28 atoms, 18 k-points, further k-points of its own for the field's response): 91 s on 16 vCPUs (AMD EPYC).", "pydefect, finite-size charge corrections, 32 runs: 2 to 3 s each on 4 vCPUs, summing to 71 s.", "Its runs, timed or not, include those on the perfect crystal, and the semilocal search for the defect's structures."]}}